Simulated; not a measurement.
{"formula": "TaNi9Si2", "space_group": "P4/mmm", "property": "electric field gradients and quadrupole couplings", "method": {"name": "r²SCAN", "program": "our DFT code", "known_error": "In our tests on 74 crystals, 83 quadrupole couplings of various elements lay typically 10% from the measured ones, and within 25% four times in five, though small ones can be far off."}, "notes": ["The gradients are for atoms at rest. Vzz is the tensor's principal value of largest size. A coupling is the size of eQVzz/h, for the isotope's tabulated quadrupole moment Q (Stone, IAEA, INDC(NDS)-0833, 2021). A site's number counts its element's sites in the structure's order.", "Spin–orbit coupling is left out, which can move the gradients at and beside Ta. In our tests it moved some heavy elements' by next to nothing, and Bi's in Bi₂Se₃ by over half.", "The gradient at Ni1, Ni2, Ni3 and Ni4 is less sure than the known error says. In our repeats of gradients over 0.3 × 10²¹ V/m² that passed our other checks, our DFT code's and VASP's sizes differed by over a quarter at 17 of 48 sites of Ni and 12 of 44 of Ir, against 4% of all others."], "caution": "Some of these results are doubtful; see the notes after them.", "structure": {"cell": {"a": 3.542, "c": 10.473}, "sites": [["Ta", "1a", 0, 0, 0], ["Ni", "1c", 0.5, 0.5, 0], ["Ni", "2e", 0, 0.5, 0.5], ["Ni", "2h", 0.5, 0.5, 0.3379], ["Ni", "4i", 0, 0.5, 0.1757], ["Si", "2g", 0, 0, 0.3409]], "relaxed_in": "r²SCAN", "starting_structure": "a calculated one from the Alexandria database"}, "values": {"sites": {"Ta": {"Vzz_1e21_V_per_m2": 5.66, "asymmetry": 0.0, "isotope": "181Ta", "quadrupole_coupling_size_MHz": 434, "highest_NQR_line_MHz": 92.9}, "Ni1": {"Vzz_1e21_V_per_m2": -3.98, "asymmetry": 0.0, "Vzz_axis": "along c", "isotope": "61Ni", "quadrupole_coupling_size_MHz": 15.6, "highest_NQR_line_MHz": 7.8}, "Ni2": {"Vzz_1e21_V_per_m2": -4.56, "asymmetry": 0.17, "Vzz_axis": "at right angles to c", "isotope": "61Ni", "quadrupole_coupling_size_MHz": 17.9, "highest_NQR_line_MHz": 8.97}, "Ni3": {"Vzz_1e21_V_per_m2": -4.69, "asymmetry": 0.0, "Vzz_axis": "along c", "isotope": "61Ni", "quadrupole_coupling_size_MHz": 18.4, "highest_NQR_line_MHz": 9.18}, "Ni4": {"Vzz_1e21_V_per_m2": -4.06, "asymmetry": 0.11, "Vzz_axis": "at right angles to c", "isotope": "61Ni", "quadrupole_coupling_size_MHz": 15.9, "highest_NQR_line_MHz": 7.96}, "Si": {"Vzz_1e21_V_per_m2": 0.17, "asymmetry": 0.0}}}, "ground_state": {"method": "r²SCAN", "program": "our DFT code", "energy_above_hull_meV_per_atom": 14, "magnetic_order": "none"}, "notes_on_the_results": {"notes": ["By Löwdin's projections, Ni2's d orbitals hold 8.88 electrons, and dxy + dx²−y² − (dxz + dyz)/2 − dz² is −0.05, with z along the axis of Vzz; Ni3's d orbitals hold 8.88 electrons, and dxy + dx²−y² − (dxz + dyz)/2 − dz² is −0.06, with z along the axis of Vzz; Ni4's d orbitals hold 8.86 electrons, and dxy + dx²−y² − (dxz + dyz)/2 − dz² is −0.06, with z along the axis of Vzz. These counts move charge from anions to cations, so they compare only between sites with like neighbours, and to about 0.03 electron. A positive imbalance makes Vzz more positive, but uneven p orbitals, which aren't counted, often outweigh it.", "At Ta and Si, a coarser mesh of k-points may change the gradient by up to a quarter, or by 0.04 × 10²¹ V/m² where it is small."]}, "run_times": {"this_property": ["Our DFT code, r²SCAN single point with electric field gradients (12 atoms, 1,352 k-points): 16 s on 16 vCPUs (AMD EPYC).", "Our DFT code, r²SCAN single point with electric field gradients (12 atoms, 726 k-points): 30 s on 4 vCPUs (AMD EPYC).", "Our DFT code, r²SCAN single point (12 atoms, 726 k-points): 39 s on 4 vCPUs (AMD EPYC).", "Together these used 8.9 vCPU-minutes."]}}